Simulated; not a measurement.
{"formula": "La4PtO7", "space_group": "C2/m", "property": "band gap", "method": {"name": "HSE06, without phonons or spin–orbit coupling, but for the values that name the coupling", "program": "dft", "known_error": "We have no test on such crystals, and in our tests on nine compounds of Pd, Pt or Ir without moments, none an oxide, fluoride or chloride, HSE06 missed the measured gap by 0.3 eV on average, either way."}, "notes": ["HSE06's band edges were sought on its k-mesh, at points where the ground state's bands lie at or near their edges, and where its own levels pointed to a narrower gap. So a place that symmetry doesn't fix is usually taken from those bands, and is only rough.", "The change that spin–orbit coupling makes to the gap is from HSE06 made self-consistent with it.", "Coordinates of k are in the reciprocal axes of the conventional cell."], "caution": "The crystal's structure or ground state is in some doubt; see the notes after the results.", "values": {"band_gap_eV": 2.09, "gap_type": "indirect", "valence_top_at": "zone-boundary point k = (0.5, 0.5, 0)", "conduction_bottom_at": "zone-boundary point k = (1, 0, −0.5)", "least_direct_gap_eV": 2.71, "least_direct_gap_at": "near k = (0.78, 0, −0.22)", "band_gap_with_spin_orbit_eV": 2.01, "least_direct_gap_with_spin_orbit_eV": 2.71}, "structure": {"cell": {"a": 13.441, "b": 4.053, "c": 9.372, "beta": 132.99}, "sites": [["La", "4i", 0.2497, 0, 0.8395], ["La", "4i", 0.4159, 0, 0.6142], ["Pt", "2a", 0, 0, 0], ["O", "2b", 0, 0.5, 0], ["O", "4i", 0.0893, 0, 0.891], ["O", "4i", 0.2022, 0, 0.5525], ["O", "4i", 0.3693, 0, 0.3067]], "relaxed_in": "r²SCAN", "starting_structure": "a calculated one, made by putting other elements into a structure from the Materials Project or the Crystallography Open Database and relaxing it with the learned potential PET-OMat"}, "ground_state": {"method": "r²SCAN", "program": "dft", "energy_above_hull_meV_per_atom": 14, "band_gap_eV": 0.73, "band_gap_with_spin_orbit_eV": 0.66, "magnetic_order": "none"}, "notes_on_the_results": {"notes": ["The remaining notes are on the crystal's structure and ground state.", "The crystal lies 14 meV per atom above another structure of this formula, one built by analogy in space group P-1."]}, "run_times": {"this_property": ["HSE06 single point with band energies, 2 runs (12 atoms): 13 s (24 k-points, bands at 1 k-point) and 44 s (81 k-points, bands at 7 k-points) on 16 vCPUs (AMD EPYC).", "HSE06+SOC single point with band energies (12 atoms, 24 k-points, bands at 1 k-point): 99 s on 16 vCPUs (AMD EPYC).", "Together these used 42 vCPU-minutes."]}}